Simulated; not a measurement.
{"formula": "SrCd3Ti4O12", "space_group": "Im-3", "property": "effective masses", "method": {"name": "r²SCAN without spin–orbit coupling or phonons, as the bare bands' conductivity masses, averaged over each edge's carriers at 300 K", "program": "The DFT code and BoltzTraP2 26.3.1", "known_error": "In our tests against HSE06 with spin–orbit coupling, r²SCAN's mean masses were 8% off for the electrons of 12 semiconductors and 13% off for the holes of nine, which were mostly too light."}, "notes": ["The distance to the next band is the least at one k-point, among the states within 0.1 eV of the edge.", "The remaining notes are on the crystal's structure and ground state.", "The gap in r²SCAN is typically 20 to 30% too narrow, by our tests."], "values": {"electron_mass_mₑ": 0.95, "electron_density_of_states_mass_mₑ": 1.6, "effective_density_of_conduction_states_at_300_K_per_cm3": 5.3e+19, "conduction_bottom_at": "H", "distance_to_the_next_conduction_band_eV": 0.0, "hole_mass_mₑ": 2.2, "hole_density_of_states_mass_mₑ": 3.8, "effective_density_of_valence_states_at_300_K_per_cm3": 1.9e+20, "valence_top_at": "H", "distance_to_the_next_valence_band_eV": 0.0}, "structure": {"cell": {"a": 7.657}, "sites": [["Sr", "2a", 0, 0, 0], ["Cd", "6b", 0, 0.5, 0.5], ["Ti", "8c", 0.25, 0.25, 0.25], ["O", "24g", 0, 0.2042, 0.2874]], "relaxed_in": "r²SCAN", "starting_structure": "a calculated one from the Open Quantum Materials Database"}, "ground_state": {"method": "r²SCAN", "program": "dft", "energy_above_hull_meV_per_atom": 15, "magnetic_order": "none"}, "notes_on_the_results": {"notes": ["Three bands meet at the valence top, to within 5 meV."]}, "run_times": {"this_property": ["r²SCAN single point with band energies (20 atoms, 4×4×4 k-mesh, bands at 23 k-points): 19 s on 4 vCPUs (Intel Xeon).", "r²SCAN single point with band energies, 5 runs (20 atoms, 4×4×4 k-mesh): from 16 s (bands at 245 k-points) to 38 s (bands at 320 k-points) on 16 vCPUs (Intel Xeon), summing to 1.9 min.", "BoltzTraP2, band interpolation and Boltzmann transport (20 atoms, 8 bands, 422 irreducible k-points): 10 s on 4 vCPUs (AMD EPYC).", "Together these used 33 vCPU-minutes."]}}